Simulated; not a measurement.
{"formula": "LiTlTiF6", "space_group": "P312", "property": "spin–orbit splittings at the band edges", "method": {"name": "r²SCAN with spin–orbit coupling", "program": "dft", "known_error": "In our tests on 11 semiconductors with no atom heavier than tellurium, r²SCAN's split-off energies were typically 5% under the measured ones (in Carrier and Wei, arXiv:cond-mat/0403409), while its gaps are usually too narrow, and its spin splittings have had only one test against measurement (Sakano et al., arXiv:1205.3005)."}, "notes": ["The bands, and so the gap, were made self-consistent with spin–orbit coupling, with no atom moved.", "Coordinates of k are in the reciprocal axes of the conventional cell.", "The remaining notes are on the crystal's structure and ground state.", "The gap of a halide in r²SCAN is typically 25 to 35% too narrow, by our tests."], "structure": {"cell": {"a": 5.214, "c": 6.027}, "sites": [["Li", "1a", 0, 0, 0], ["Tl", "1d", "1/3", "2/3", 0.5], ["Ti", "1e", "2/3", "1/3", 0], ["F", "6l", 0.3539, 0.0601, 0.8218]], "relaxed_in": "r²SCAN", "starting_structure": "a calculated one from the Alexandria database"}, "values": {"r²SCAN_gap_without_the_coupling_eV": 3.84, "r²SCAN_gap_with_the_coupling_eV": 3.82, "valence_top_at": "A", "conduction_bottom_at": "near k = (0.33, 0.33, 0.04)", "valence_spin_splitting_meV": 0, "valence_spin_splitting_coefficient_α_eV_Å": "under 0.05", "conduction_spin_splitting_meV": 20}, "ground_state": {"method": "r²SCAN", "program": "dft", "energy_above_hull_meV_per_atom": 16, "magnetic_order": "none"}, "notes_on_the_results": {"notes": ["Without the coupling, the conduction edge at M has three levels within 158 meV. With it, the second pair of levels there lies 106 meV higher than the first, and the third 170 meV higher. The closest fit to one threefold level has a split-off energy of 50 meV. That doesn't count as a value, since unrelated levels can fit so small an energy by chance.", "Without the coupling, the valence edge isn't a threefold level that lies clear of the other bands, so it gets no split-off energy.", "Spins at the valence edge: the band's two branches lie within 1 meV of each other. Near A they have no splitting that is linear in k, or one with a coefficient under 0.05 eV Å.", "Spins at the conduction edge: the band's two branches lie 20 meV apart, with their spins along [0 0 1]. The edge is a valley away from the k-points at which time reversal makes them meet, so it has no linear coefficient."]}, "run_times": {"this_property": ["r²SCAN+SOC single point with band energies (9 atoms, 81 k-points, with a search for the band edges over many further k-points): 10 s on 16 vCPUs (AMD EPYC)."]}}